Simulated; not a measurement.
{"what": "The passage of one In atom through monolayer 1H-MoTe₂ with two Te vacancies, one in each face and as close as they can be.", "series": ["Metals through monolayer 1H-MoTe₂ with two Te vacancies, one in each face and as close as they can be (the metal changes)", "In through openings in monolayer 1H-MoTe₂ (the opening changes)", "In through sheets with two chalcogen vacancies, one in each face and as close as they can be (the sheet changes)"], "method": "Plane-wave PAW DFT in our DFT code, with a smooth cutoff about 450 eV, Gaussian smearing of 0.01 eV, a dipole correction and a search for lower electronic states at each minimum and top. Structures, and every value that names no other method, are from r²SCAN+rVV10 on Γ alone, at its own lattice constant. The values of HSE06+rVV10, rev-vdW-DF2, RPBE are single points at those structures, and not their own minima or saddles. HSE06's rVV10 has our DFT code's own fitted damping. RPBE has no dispersion. Each value under energies includes the change that r²SCAN+rVV10 gave on a Γ-centred 3×3 k-mesh. The periodic cell is neutral, with one guest, and the sheet free-standing, with no substrate, metal film or field. Energies are static, with no zero-point or thermal terms, and with collinear spin and no spin–orbit coupling.", "search": "The learned potential PET-MAD-S 1.6 proposed the structures: it dropped the atom on up to ten spots of each face (or of one, where they're alike) and put it at 16 random places in the sheet, all within 2.6 Å of the defect's middle, and relaxed 14 ways through, of which 2 had their minima relaxed in DFT. The minima and tops given here were then relaxed in r²SCAN+rVV10, with every atom free and the cell fixed, the tops by a climbing elastic band. The atom was also dropped into the widest channel in r²SCAN+rVV10 itself. The path is the lowest over all those hops, which may be joined through copies by symmetry. Hops that looked far lower than the highest weren't climbed. No search was made for a path on which one of the sheet's atoms goes on in the guest's place, so a lower route may exist.", "lab_check": "The barriers are unchecked, as we found no measured one for a metal's passage through a known opening. Against related measurements, mostly on supported sheets or bulk crystals, r²SCAN+rVV10 missed two of our marks. Taking a top under the free atom's energy plus 0.3 eV as passable, it gave 4 of 5 reported outcomes (3 of them inferred with DFT's help), but not the only one that was blocked, Au at bilayer silica. For K on graphene it gave a binding 46% (0.46 eV) stronger, and a height just over 7% lower, than those on graphite, against marks of 25% and 7%. It met our marks on 6 bond lengths in graphene's holes (1.2% off on average; 4 are EXAFS fits of N-doped carbon powders) and on adatoms' sites and magnetism (5 of 6 right, but not Co's site).", "known_errors": "The search can miss a lower path or minimum. A second one, with other random starts and twice the effort, moved 5 of 58 random cases' barriers by over 0.1 eV: one down by 0.4 eV (53%), and four up by 8 to 14%. Another learned potential led DFT to a barrier over 0.1 eV lower in 2 of 27 (by 4 to 5%), and to such a deeper minimum in 1 of 28 (by 7% of its binding). Cells about twice as large moved 10 barriers by 0.05 eV on average (1.5% of their mean, but 45% of the smallest), and their binding energies by up to 7%, though the cases that depend most on the k-mesh weren't among them. In 4 cases VASP, on the same structures, differed by up to 0.02 eV in the barrier (at most 8%) and up to 0.13 eV in the binding energy (29% of that one).", "definitions": "A minimum counts if the guest has pulled none of the sheet's atoms from its place and lies within 3.4 Å of the defect's axis, or else only where no other was found. A landing is the lowest such one that an atom dropped from that side relaxed into, which can lie within the sheet, or at which the proposed paths stopped at over 2.3 Å from the middle on that side, if the way from there has the same top. A barrier is the path's top over that landing, so it leaves out the energy to get away again afterwards. The binding energy is the free atom's and the empty sheet's, less that of the deepest minimum that counts, which needn't lie on the path. A height is over the sheet's middle plane, as that lies about the atom. The solid metal is tetragonal In.", "doubts": ["Some of these results are doubtful; see the notes after them."], "empty_sheet": {"cell": "Mo21Te40", "unstrained_lattice_constant_A": 3.54, "faces_are_alike": true, "widest_straight_channel_radius_to_the_nuclei_A": 1.87, "cell_moment_muB": {"r²SCAN+rVV10": 0.0, "HSE06+rVV10": 0.0, "rev-vdW-DF2": 0.0, "RPBE": 0.0}, "highest_filled_and_lowest_empty_level_from_the_upper_vacuum_eV": {"r²SCAN+rVV10": [-5.1, -4.03], "HSE06+rVV10": [-5.35, -3.89]}, "about": "This is the lowest form that was found from starts near the plain cut. One whose atoms have hopped to other sites could be lower.", "largest_move_as_the_opening_relaxed_A": 0.45}, "free_atom_moment_muB": {"r²SCAN+rVV10": 1.0, "HSE06+rVV10": 1.0, "rev-vdW-DF2": 1.0, "RPBE": 1.0}, "outcome": "In r²SCAN+rVV10 the cell's moment is 1 μB at the upper landing and 3 at the top, so the barrier assumes that the spin changes freely on the way. In r²SCAN+rVV10 the opening holds the atom 1.3 eV more tightly than the perfect sheet does, so getting away costs more than passing. In its deepest minimum the guest has taken the site of one Mo, which it has pushed 2.1 Å away. That minimum still counts, as that atom keeps at least half of its bonds.", "energies": {"barrier_from_above_eV": {"r²SCAN+rVV10": 1.07, "HSE06+rVV10": 0.47, "rev-vdW-DF2": 1.33, "RPBE": 1.38}, "binding_energy_eV": {"r²SCAN+rVV10": 2.56, "HSE06+rVV10": 3.53, "rev-vdW-DF2": 2.08, "RPBE": 1.23}, "top_over_the_free_atom_eV": {"r²SCAN+rVV10": -1.4, "HSE06+rVV10": -2.28, "rev-vdW-DF2": -0.95, "RPBE": -0.25}, "top_over_the_deepest_minimum_eV": {"r²SCAN+rVV10": 1.16, "HSE06+rVV10": 1.25, "rev-vdW-DF2": 1.13, "RPBE": 0.98}, "deepest_minimum_over_the_solid_metal_eV": {"r²SCAN+rVV10": 0.09}, "top_over_the_solid_metal_eV": {"r²SCAN+rVV10": 1.25}, "deepest_minimum_over_an_adatom_on_the_perfect_sheet_eV": {"r²SCAN+rVV10": -1.29, "HSE06+rVV10": -2.08, "rev-vdW-DF2": -0.93, "RPBE": -0.63}, "top_over_an_adatom_on_the_perfect_sheet_eV": {"r²SCAN+rVV10": -0.13, "HSE06+rVV10": -0.83, "rev-vdW-DF2": 0.2, "RPBE": 0.35}}, "agreement": {"barrier_from_above": "The 4 functionals span 0.91 eV (85% of r²SCAN+rVV10's value), and agree on the sign.", "binding_energy": "The 4 functionals span 2.30 eV (90% of r²SCAN+rVV10's value), and agree on the sign.", "top_over_the_free_atom": "The 4 functionals span 2.03 eV (145% of r²SCAN+rVV10's value), and agree on the sign."}, "rates": {"about": "log₁₀ of the passages a second of an atom at the upper landing, by Arrhenius's law with an assumed, and not calculated, attempt frequency of 10¹³ per second. It leaves out getting away on the far side, and the atom's leaving by easier ways.", "at_100_C": {"r²SCAN+rVV10": -1.5, "HSE06+rVV10": 6.7, "rev-vdW-DF2": -5.0, "RPBE": -5.6, "spread_in_decades": 12.3}, "at_400_C": {"r²SCAN+rVV10": 5.0, "HSE06+rVV10": 9.5, "rev-vdW-DF2": 3.0, "RPBE": 2.7, "spread_in_decades": 6.8}}, "landing_from_above": {"height_A": 2.88, "nearest_neighbours_A": {"Mo": [3.24, 3.34, 3.35]}, "guest_hirshfeld_moment_muB": 0.01, "guest_bader_charge_e": 0.39, "largest_move_of_a_sheet_atom_A": 0.15, "cell_moment_muB": {"r²SCAN+rVV10": 1.0, "HSE06+rVV10": 1.0, "rev-vdW-DF2": 1.0, "RPBE": 1.0}, "highest_filled_and_lowest_empty_level_from_the_upper_vacuum_eV": {"r²SCAN+rVV10": [-4.68, -4.12], "HSE06+rVV10": [-5.05, -3.99]}}, "deepest_minimum": {"height_A": -0.0, "nearest_neighbours_A": {"Mo": [2.69, 2.77, 2.81]}, "guest_hirshfeld_moment_muB": 0.01, "guest_bader_charge_e": 0.3, "sheet_bonds_opened": ["Mo–Mo from 2.76 to 5.30 Å", "Mo–Mo from 2.76 to 5.31 Å"], "sheet_bonds_made": ["Mo–Mo from 3.86 to 2.62 Å", "Mo–Mo from 3.86 to 2.62 Å", "Mo–Te from 4.87 to 2.86 Å", "Mo–Te from 4.87 to 2.86 Å"], "largest_move_of_a_sheet_atom_A": 2.12, "cell_moment_muB": {"r²SCAN+rVV10": 1.0, "HSE06+rVV10": 1.0, "rev-vdW-DF2": 1.0, "RPBE": 1.0}, "highest_filled_and_lowest_empty_level_from_the_upper_vacuum_eV": {"r²SCAN+rVV10": [-4.83, -4.46], "HSE06+rVV10": [-5.11, -4.43]}}, "top_of_the_path": {"height_A": -1.04, "nearest_neighbours_A": {"Mo": [2.68, 2.68, 2.77]}, "guest_hirshfeld_moment_muB": 0.28, "guest_bader_charge_e": 0.21, "sheet_bonds_opened": ["Mo–Mo from 2.76 to 4.35 Å", "Mo–Mo from 2.76 to 4.35 Å", "Mo–Mo from 2.76 to 4.35 Å"], "largest_move_of_a_sheet_atom_A": 0.95, "cell_moment_muB": {"r²SCAN+rVV10": 3.0, "HSE06+rVV10": 5.0, "rev-vdW-DF2": 1.0, "RPBE": 1.0}, "highest_filled_and_lowest_empty_level_from_the_upper_vacuum_eV": {"r²SCAN+rVV10": [-4.97, -4.71], "HSE06+rVV10": [-5.32, -4.41]}, "energy_of_bending_the_sheet_alone_eV": 2.52}, "path": {"about": "From above to below, in r²SCAN+rVV10, without the finer mesh. Energies count from the landing from above, and the images' include the smearing's entropy.", "steps": [{"minimum_eV": 0.0, "height_A": 2.88, "nearest_neighbours_A": {"Mo": [3.24, 3.34, 3.35]}}, {"hop": "climbed", "top_eV": 0.98, "images_height_A": [2.88, 2.14, 1.42, 0.7, 0.02, -1.04, -1.5, -2.45, -2.88], "images_eV": [0.0, 0.76, 0.86, 0.91, 0.86, 1.0, 0.86, 0.4, 0.0], "images_cell_moment_muB": [1.0, 1.0, 1.0, 1.0, 1.0, 1.0, 1.0, 1.0, 1.0]}, {"minimum_eV": 0.0, "height_A": -2.88, "nearest_neighbours_A": {"Mo": [3.24, 3.34, 3.35]}}], "crosses_this_far_from_the_axis_A": 0.2, "higher_paths_tops_eV": [1.02]}, "structures": {"about": "Cartesian positions in Å, from r²SCAN+rVV10, of the guest and of 24 of the sheet's atoms about its way.", "cell": [[15.928, 3.065, 0.0], [-10.619, 12.261, 0.0], [0.0, 0.0, 18.0]], "empty": ["Mo -1.38 0.81 0.00", "Mo -3.51 4.02 0.00", "Te -1.70 2.90 1.77", "Te -1.70 2.90 -1.77", "Mo 3.48 -2.01 0.00", "Mo 1.39 0.79 0.00", "Te 3.36 0.02 1.77", "Te 3.36 0.02 -1.77", "Mo 0.00 4.02 0.00", "Te 1.70 2.88 1.77", "Te 1.70 2.88 -1.77", "Mo 5.24 1.03 0.00", "Mo 3.51 4.01 0.00", "Mo -1.73 -5.05 0.00", "Mo -3.48 -2.01 0.00", "Te -1.66 -2.92 1.77", "Te -1.66 -2.92 -1.77", "Mo -5.23 1.04 0.00", "Te -3.35 0.03 1.77", "Te -3.35 0.03 -1.77", "Mo 1.72 -5.05 0.00", "Mo -0.01 -1.60 0.00", "Te 1.65 -2.91 1.77", "Te 1.65 -2.91 -1.77"], "landing_from_above": ["In -0.02 0.00 2.89", "Mo -1.33 0.77 0.02", "Mo -3.50 4.01 0.00", "Te -1.68 2.92 1.77", "Te -1.67 2.89 -1.76", "Mo 3.50 -2.02 0.00", "Mo 1.40 0.94 0.00", "Te 3.36 0.04 1.74", "Te 3.36 0.03 -1.75", "Mo 0.02 4.06 0.01", "Te 1.73 2.97 1.78", "Te 1.73 2.96 -1.78", "Mo 5.25 1.05 0.00", "Mo 3.54 4.04 0.00", "Mo -1.74 -5.08 0.00", "Mo -3.52 -2.05 0.01", "Te -1.72 -2.99 1.79", "Te -1.72 -2.98 -1.79", "Mo -5.22 1.03 0.00", "Te -3.36 0.00 1.77", "Te -3.33 0.00 -1.75", "Mo 1.71 -5.06 0.00", "Mo -0.14 -1.67 0.00", "Te 1.64 -2.92 1.74", "Te 1.63 -2.92 -1.75"], "deepest_minimum": ["In 0.90 0.49 0.00", "Mo -1.90 0.44 0.00", "Mo -3.50 3.92 0.00", "Te -1.66 2.73 1.71", "Te -1.66 2.73 -1.71", "Mo 3.68 -2.19 0.00", "Mo 3.20 1.88 0.00", "Te 3.67 -0.13 1.79", "Te 3.67 -0.13 -1.79", "Mo -0.02 4.18 0.00", "Te 1.76 3.27 1.83", "Te 1.76 3.27 -1.83", "Mo 5.58 0.76 0.00", "Mo 3.47 4.48 0.00", "Mo -1.81 -5.02 0.00", "Mo -3.65 -2.10 0.00", "Te -1.92 -3.02 1.92", "Te -1.92 -3.02 -1.92", "Mo -5.33 0.96 0.00", "Te -3.63 -0.12 1.90", "Te -3.63 -0.12 -1.89", "Mo 1.69 -4.96 0.00", "Mo -0.61 -1.83 0.00", "Te 1.54 -2.77 1.69", "Te 1.54 -2.77 -1.69"], "top_of_the_path": ["In 0.02 -0.01 -1.05", "Mo -2.20 1.27 -0.02", "Mo -3.36 4.18 0.01", "Te -1.74 3.07 1.91", "Te -1.75 3.11 -1.93", "Mo 3.37 -1.94 0.00", "Mo 2.15 1.27 -0.04", "Te 3.52 0.00 1.89", "Te 3.56 -0.02 -1.92", "Mo 0.01 3.90 0.00", "Te 1.76 3.08 1.90", "Te 1.77 3.12 -1.93", "Mo 5.31 0.84 0.00", "Mo 3.39 4.18 0.00", "Mo -1.92 -5.02 0.00", "Mo -3.37 -1.96 0.00", "Te -1.79 -3.06 1.90", "Te -1.81 -3.09 -1.93", "Mo -5.31 0.82 0.00", "Te -3.53 -0.03 1.90", "Te -3.57 -0.04 -1.92", "Mo 1.93 -5.03 0.00", "Mo -0.03 -2.50 -0.04", "Te 1.76 -3.05 1.88", "Te 1.80 -3.08 -1.91"]}, "notes_on_the_results": {"doubts": ["The top is a crossing of two electronic states, and not a smooth saddle. Other functionals would put that crossing elsewhere, so their single points there are probably too low."]}, "run_times": ["relaxation with r²SCAN+rVV10 in our DFT code (3 atoms): 9 s on 8 vCPUs (AMD EPYC).", "starting structures, relaxed by the learned potential PET-MAD-S 1.6 (61 atoms): 36 s on 4 vCPUs (AMD EPYC).", "r²SCAN+rVV10 relaxations in our DFT code, with searches for lower electronic states, 18 runs (61 to 62 atoms): 117 to 942 s each on 16 vCPUs (AMD EPYC, AMD EPYC 9755).", "a search for resting places and paths, by the learned potential PET-MAD-S 1.6 (62 atoms): 707 s on 8 vCPUs (AMD EPYC).", "r²SCAN+rVV10 climbing elastic band in our DFT code, with a search for lower electronic states at its top, 2 runs (62 atoms): 4,917 to 4,945 s each on 16 vCPUs (Intel Xeon).", "single points in our DFT code, with searches for lower electronic states, by r²SCAN+rVV10, rev-vdW-DF2, RPBE, 5 runs (1 to 62 atoms): 237 to 4,448 s each on 16 vCPUs (AMD EPYC, Intel Xeon).", "HSE06+rVV10 single point in our DFT code, started from r²SCAN+rVV10's, with searches for lower electronic states, 4 runs (1 to 62 atoms): 30 to 125 s each on one H100.", "single points in our DFT code, with searches for lower electronic states, by r²SCAN+rVV10 (61 atoms): 515 s on 16 vCPUs (Intel Xeon).", "HSE06+rVV10 single point in our DFT code, started from r²SCAN+rVV10's, with searches for lower electronic states (61 atoms): 58 s on one H200.", "r²SCAN+rVV10 relaxation of the solid metal in our DFT code (1 atoms): 17 s on 8 vCPUs (AMD EPYC)."]}